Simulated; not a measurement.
{"formula": "K2HoScS4", "space_group": "P2/m", "property": "band gap", "method": {"name": "HSE06, without phonons or spin–orbit coupling", "program": "our DFT code", "known_error": "In our tests on six semiconductors with 4f electrons in the core, HSE06's gap was narrower than the measured one, mostly an edge of absorption, by 0.35 eV on average and by up to 0.6."}, "notes": ["Real 4f levels can lie within the gap, and absorb light below it.", "Coordinates of k are in the reciprocal axes of the conventional cell.", "The remaining notes are on the crystal's structure and ground state.", "Ho is calculated as trivalent, with its 4f electrons held in the core, so their moment and levels are left out. Its PAW file is pslibrary's, regenerated with an added f projector that was set by agreement with VASP."], "values": {"band_gap_eV": 2.97, "gap_type": "indirect, but nearly direct", "valence_top_at": "Γ", "conduction_bottom_at": "zone-boundary point k = (0.5, 0.5, −0.5)", "least_direct_gap_eV": 2.98, "least_direct_gap_at": "Γ"}, "structure": {"cell": {"a": 6.794, "b": 3.925, "c": 7.631, "beta": 107.26}, "sites": [["K", "1a", 0, 0, 0], ["K", "1e", 0.5, 0.5, 0], ["Ho", "1f", 0, 0.5, 0.5], ["Sc", "1g", 0.5, 0, 0.5], ["S", "2m", 0.2431, 0, 0.6995], ["S", "2n", 0.2777, 0.5, 0.305]], "relaxed_in": "r²SCAN", "starting_structure": "a calculated one from the Alexandria database"}, "ground_state": {"method": "r²SCAN", "program": "our DFT code", "energy_above_hull_meV_per_atom": 9, "band_gap_eV": 2.32, "magnetic_order_without_4f_moments": "none"}, "run_times": {"this_property": ["Our DFT code, HSE06 single point with band energies (8 atoms, 50 k-points, bands at 4 k-points): 71 s on 16 vCPUs (Intel Xeon)."]}}